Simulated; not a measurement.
{"formula": "CaAl2Si2O7(OH)2·H2O", "space_group": "Cmcm", "property": "band gap", "method": {"name": "HSE06, without phonons or spin–orbit coupling, but for the values that name the coupling", "program": "dft"}, "structure": {"cell": {"a": 5.823, "b": 8.824, "c": 13.136}, "sites": [["Ca", "4c", 0, 0.1656, 0.25], ["Al", "8d", 0.25, 0.25, 0], ["H", "8f", 0, 0.0348, 0.5644], ["H", "8f", 0, 0.1645, 0.6882], ["Si", "8f", 0, 0.4826, 0.6327], ["O", "4c", 0, 0.4502, 0.25], ["O", "4c", 0, 0.8962, 0.25], ["O", "8f", 0, 0.1427, 0.552], ["O", "8f", 0, 0.3602, 0.0652], ["O", "16h", 0.2293, 0.3819, 0.6153]], "relaxed_in": "r²SCAN", "starting_structure": "a measured one from the Crystallography Open Database"}, "values": {"band_gap_eV": 7.18, "gap_type": "direct", "valence_top_at": "Γ", "conduction_bottom_at": "Γ", "least_direct_gap_eV": 7.18, "band_gap_with_spin_orbit_eV": 7.18}, "ground_state": {"method": "r²SCAN", "program": "dft", "energy_above_hull_meV_per_atom": 0, "band_gap_eV": 6.08, "magnetic_order": "none"}, "notes_on_the_results": {"notes": ["Spin–orbit coupling doesn't change the gap in r²SCAN on this structure, and so is taken not to change HSE06's."], "on_the_method": {"known_error": "In our tests on 19 crystals other than halides to which it gave over 6 eV, HSE06 missed the measured gap, mostly an edge of absorption, by 0.65 eV on average, and was usually too narrow."}}, "run_times": {"this_property": ["HSE06 single point (38 atoms, 32 k-points): 27 s on 16 vCPUs (AMD EPYC).", "r²SCAN+SOC single point with band energies (38 atoms, 32 k-points, with a search for the band edges over many further k-points): 19 s on 16 vCPUs (AMD EPYC).", "Together these used 12 vCPU-minutes.", "Of these, the runs added for a study of the band edges with spin–orbit coupling (methods run: r²SCAN+SOC) used 5.1 vCPU-minutes.", "A calculation may also rest on runs that weren't added for it."]}}